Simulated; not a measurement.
{"formula": "Hg3BeTe4", "space_group": "I-42m", "property": "electric field gradients and quadrupole couplings", "method": {"name": "r²SCAN+rVV10", "program": "dft", "known_error": "These runs use's own PAW data, which differ from the ground state's."}, "notes": ["The gradients are for atoms at rest. Vzz is the tensor's principal value of largest size. A coupling is the size of eQVzz/h, for the isotope's tabulated quadrupole moment Q (Stone, IAEA, INDC(NDS)-0833, 2021). A site's number counts its element's sites in the structure's order.", "Spin–orbit coupling is left out, which can move the gradients at and beside Hg and Te. In our tests it moved some heavy elements' by next to nothing, and Bi's in Bi₂Se₃ by over half.", "The remaining notes are on the crystal's structure and ground state.", "The ground state's two gaps alone don't show whether spin–orbit coupling has inverted the bands.", "With spin–orbit coupling a gap in r²SCAN+rVV10 is usually too narrow, unless the bands are inverted, so it needn't be nearer the real one than the gap without."], "caution": "The crystal's structure or ground state is in some doubt; see the notes after the results.", "values": {"sites": {"Hg1": {"Vzz_1e21_V_per_m2": 11.3, "asymmetry": 0.0, "Vzz_axis": "along c", "isotope": "201Hg", "quadrupole_coupling_size_MHz": 106, "highest_NQR_line_MHz": 53.0}, "Hg2": {"Vzz_1e21_V_per_m2": -4.13, "asymmetry": 0.0, "Vzz_axis": "along c", "isotope": "201Hg", "quadrupole_coupling_size_MHz": 38.7, "highest_NQR_line_MHz": 19.3}, "Be": {"Vzz_1e21_V_per_m2": 0.0}, "Te": {"Vzz_1e21_V_per_m2": -5.01, "asymmetry": 0.44}}}, "structure": {"cell": {"a": 6.301, "c": 12.516}, "sites": [["Hg", "2a", 0, 0, 0], ["Hg", "4d", 0, 0.5, 0.25], ["Be", "2b", 0, 0, 0.5], ["Te", "8i", 0.2239, 0.2239, 0.386]], "relaxed_in": "r²SCAN+rVV10", "starting_structure": "a calculated one from the Alexandria database"}, "ground_state": {"method": "r²SCAN+rVV10", "program": "dft", "energy_above_hull_meV_per_atom": 14, "magnetic_order": "none"}, "notes_on_the_results": {"notes": ["At Be, Vzz is under 0.005 in size, and is counted as zero.", "We haven't compared a gradient at Hg1 and Hg2 with measurement, so the known error doesn't cover it.", "The remaining notes are on the crystal's structure and ground state.", "In r²SCAN+rVV10, a gap as narrow as this crystal's is often half the real one, or less."]}, "run_times": {"this_property": ["r²SCAN+rVV10 single point with electric field gradients (8 atoms, 147 k-points): 52 s on 4 vCPUs (Intel Xeon)."]}}